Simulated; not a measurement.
{"formula": "SrMgAu", "space_group": "P-62m", "property": "Bader charges", "method": {"name": "r²SCAN, with Bader's analysis of the density", "program": "our DFT code", "known_error": "In our tests on over 100 crystals, our DFT code's and VASP's mean charges of an element differed by 0.01 e in the median, and by about 0.3 e at most, in perchlorates, where our DFT code's match a calculation with all the electrons."}, "notes": ["Sites are numbered by element in the order of the structure's list, and are given only where an element's atoms differ by 0.05 e or more.", "A Bader charge is not an oxidation state: in a salt it's usually smaller, and in an alloy it also counts how the atoms share the space.", "Our own script averages the atoms' charges, and gives any maximum of the density on a bond between two like atoms of a non-metal or metalloid to those atoms.", "Electrons between the atoms, as in an electride, count as an atom's unless the density has a maximum there.", "The values leave out spin–orbit coupling."], "caution": "The crystal's structure or ground state is in some doubt; see the notes after the results.", "values": {"mean_charges_e": {"Sr": 1.32, "Mg": 1.17, "Au": -2.49}, "charges_of_unlike_sites_e": {"Au1": -3.16, "Au2": -2.16}, "mean_basin_volumes_Å3": {"Sr": 20.4, "Mg": 11.9, "Au": 47.1}}, "structure": {"cell": {"a": 7.876, "c": 4.431}, "sites": [["Sr", "3f", 0.4129, 0, 0], ["Mg", "3g", 0.7662, 0, 0.5], ["Au", "1a", 0, 0, 0], ["Au", "2d", "1/3", "2/3", 0.5]], "relaxed_in": "r²SCAN", "starting_structure": "a calculated one from the Alexandria database"}, "ground_state": {"method": "r²SCAN", "program": "our DFT code", "energy_above_hull_meV_per_atom": 17, "magnetic_order": "none"}, "notes_on_the_results": {"notes": ["The remaining notes are on the crystal's structure and ground state.", "The crystal lies 17 meV per atom above another structure of this formula, one from OQMD in space group Pnma."]}, "run_times": {"this_property": ["Our DFT code, r²SCAN single point with Bader charges (9 atoms, 539 k-points): 51 s on 4 vCPUs (Intel Xeon)."]}}